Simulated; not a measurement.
{"formula": "YOF", "space_group": "P4/nmm", "property": "core-level shift in X-ray photoemission", "of": {"line": "F 1s", "reference": "LiF, in space group 225"}, "method": {"name": "r²SCAN without spin–orbit coupling, with a core electron taken out of one atom in a supercell of 48 atoms, and the valence electrons relaxed (ΔSCF). Our own script subtracts the reference crystal's result", "program": "VASP 6.6.1, with our DFT code and pydefect 0.10.1 for a charged supercell's images", "known_error": "We have set no line of F against a measurement. Counted from the valence band's top, O's line in four ionic oxides came out 1.1 to 1.4 eV too high in our tests, and any such error in the reference's line makes this shift too low, unless this crystal shares it."}, "notes": ["The hole leaves the supercell charged. The screening part includes a correction of +0.75 eV for its periodic images, with the electrons' permittivity of 2.9 to 3.4 that our DFT code gives in r²SCAN.", "Counted from the valence band's top, as the known error's measurements of such crystals are too, a shift tells as much of that top as of the atom's charge. Counted from the Fermi level, as most spectra are, the line would lie higher by up to that top's real distance from the conduction band. The top is r²SCAN's, whose error differs between kinds of state, so a small shift between two crystals with unlike tops may be the functional's.", "The reference is counted from its valence band's top, so the shift is higher than it would be from its Fermi level, by up to its gap. The reference's hole is corrected for its periodic images, and that is subtracted with it.", "A positive shift is a higher binding energy than the reference's. The initial-state part is from the level's depth in the ground state, and the screening part is positive where the hole is screened less well than in the reference. Satellites, vibrations and surfaces are left out.", "The level's depth is from the crystal's own cell, and the screening part from two runs of the supercell with the same settings, with the hole and without. There the hole's atom is a species of its own, and the others may have softer PAW files.", "The reference was calculated at its measured structure.", "The remaining notes are on the crystal's structure and ground state.", "A real form can lie above another if it is made at high pressure or temperature. DFT can also misrank two forms, as r²SCAN puts rutile above anatase, and hcp Co above bcc.", "The gap in r²SCAN is typically 20 to 30% too narrow, by our tests."], "structure": {"origin_choice": 2, "cell": {"a": 3.833, "c": 5.45}, "sites": [["Y", "2c", 0.25, 0.25, 0.2113], ["O", "2a", 0.75, 0.25, 0], ["F", "2b", 0.75, 0.25, 0.5]], "relaxed_in": "r²SCAN", "starting_structure": "a calculated one from the Materials Project"}, "values": {"binding_energy_shift_eV": 1.88, "initial_state_part_eV": 3.05, "screening_part_eV": -1.17, "counted_from": "the valence band's top", "reference_counted_from": "the valence band's top"}, "ground_state": {"method": "r²SCAN", "program": "our DFT code", "energy_above_hull_meV_per_atom": 17, "magnetic_order": "none"}, "notes_on_the_results": {"notes": ["Only the shift is given, since we have no measured line of the reference to set a scale.", "The remaining notes are on the crystal's structure and ground state.", "The crystal lies 17 meV per atom above another structure of this formula, a measured one (COD 2106385) in space group R-3m."]}, "run_times": {"this_property": ["Our DFT code, r²SCAN DFPT permittivity and Born charges with their ground state, 2 runs (further k-points of its own for the field's response): 9 s (6 atoms, 108 k-points) and 19 s (2 atoms, 8×8×8 k-mesh) on 4 vCPUs.", "pydefect, image-charge correction, 2 runs: 2 s each on 4 vCPUs (AMD EPYC).", "Its runs, timed or not, include those on its reference."]}}